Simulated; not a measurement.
{"formula": "Ba2MgAs2", "space_group": "Cmc2_1", "property": "surface energy and band edges", "of": {"face": "(1 3 0)", "termination": "Ba, with Mg at 0.34 Å beneath it as cut"}, "method": {"name": "r²SCAN+rVV10 on a slab, with HSE06 for the band edges that are marked so", "program": "dft", "known_error": "In our tests on ten faces, ionisation energies were on average 0.4 eV off in HSE06 and 0.8 in r²SCAN, and up to 1.1 and 1.7 too low (MgO), and seven faces' affinities 0.3 and 0.4 eV off on average, and up to 0.9 and 1.2; the surface energy is untested."}, "notes": ["The cut breaks 8.9 Ba–As (3.27 to 3.43 Å) and 2.2 Mg–As (2.70 Å) bonds per nm², for the two new faces together.", "The slab is bare and stoichiometric. A learned potential (PET-OMat) chose its cut and starting positions, from which r²SCAN+rVV10 relaxed it, with its middle held. A reconstruction may have been missed.", "The remaining notes are on the crystal's structure and ground state.", "The gap in r²SCAN+rVV10 is typically 20 to 30% too narrow, by our tests."], "structure": {"cell": {"a": 4.58, "b": 17.3, "c": 8.138}, "sites": [["Ba", "4a", 0, 0.0422, 0], ["Ba", "4a", 0, 0.2037, 0.3275], ["Mg", "4a", 0, 0.4072, 0.1411], ["As", "4a", 0, 0.168, 0.7135], ["As", "4a", 0, 0.4437, 0.8031]], "relaxed_in": "r²SCAN+rVV10", "starting_structure": "a calculated one from the Open Quantum Materials Database", "slab": {"atoms": 50, "thickness_A": 17.9, "surface_cell": {"a": 8.14, "b": 11.05, "gamma": 90.0}}}, "values": {"surface_energy_J_per_m2": 0.68, "ionisation_energy_eV": 3.07, "electron_affinity_eV": 1.9, "ionisation_energy_hse06_eV": 3.21, "electron_affinity_hse06_eV": 1.75, "gap_at_face_eV": 1.17, "tensile_surface_stress_averaged_over_directions_N_per_m": 0.5, "outer_atoms_move_out_from_slab_middle_A": {"Ba": 0.12}}, "ground_state": {"method": "r²SCAN+rVV10", "program": "dft", "energy_above_hull_meV_per_atom": 0, "magnetic_order": "none"}, "run_times": {"this_property": ["The learned potential PET-OMat, first guess at the structure, which DFT may not use (10 atoms): 12 s on 4 vCPUs (AMD EPYC).", "The learned potential PET-OMat, screening and relaxations of candidate slabs, 3 runs (at most 128 atoms): from 38 s (1 face) to 2.9 min (14 faces) on 16 vCPUs, summing to 4.3 min.", "r²SCAN+rVV10 relaxation in a fixed cell, 6 runs (cell with vacuum): from 17 s (20 atoms, 8 k-points, 5 steps) to 1.7 min (80 atoms, 6 k-points, 5 steps) on 16 vCPUs (AMD EPYC), summing to 4.1 min.", "r²SCAN+rVV10 single point, 7 runs (cell with vacuum): from 12 s (30 atoms, 4 k-points) to 74 s (80 atoms, 8 k-points) on 16 vCPUs (AMD EPYC), summing to 3.5 min.", "r²SCAN+rVV10 single point, 5 runs: from 11 s (10 atoms, 45 k-points) to 36 s (20 atoms, 15 k-points, cell with vacuum) on 4 vCPUs (AMD EPYC), summing to 1.7 min.", "r²SCAN+rVV10 single point with band energies, 3 runs (cell with vacuum): from 40 s (30 atoms, 15 k-points, bands at 22 k-points) to 4.0 min (80 atoms, 8 k-points, bands at 14 k-points) on 16 vCPUs (AMD EPYC), summing to 5.8 min.", "r²SCAN+rVV10 single point with band energies, 2 runs (10 atoms, bands at 1 k-point): 10 s (48 k-points) and 11 s (36 k-points) on 4 vCPUs (AMD EPYC).", "HSE06 single point with band energies (10 atoms, 48 k-points, bands at 2 k-points): 43 s on 16 vCPUs (AMD EPYC).", "HSE06 single point, 3 runs (cell with vacuum): from 47 s (20 atoms, 6 k-points) to 1.7 min (50 atoms, 2 k-points) on 16 vCPUs (AMD EPYC), summing to 3.4 min.", "Together these used 6.0 vCPU-hours.", "These runs were for 3 cuts of its faces together."]}}